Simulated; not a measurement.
{"material": "amorphous SiO₂/largely crystalline HfO₂ with an oxide layer of 75% Na and 25% Ta", "family": "dipole layers between amorphous silica and largely crystalline hafnia", "design": {"dopant": "Na", "codopant": "Ta", "share": 25}, "added_cations_1e14_per_cm2": {"Na": 5.44, "Ta": 1.81}, "method": "Learned potentials made this structure. NEP89 quenched the two films, and PET-MAD relaxed them, and then, with every mass set to 25 u, melted the middle of the stack at 5000 K, held it at 3200 K for 4.5 ps, cooled it to 1400 K in 9 ps and then to 100 K, and relaxed it. r²SCAN at 500 eV (PAW, Γ point, dipole correction) then relaxed it for up to 12 steps, towards 0.12 eV/Å. Atoms tagged 0 stayed where the potentials put them, and those tagged 2 moved as one body. The undoped stacks' and crystalline oxides' values were calculated beforehand in the DFT code, with the same PAW files. A threshold shift is the vacuum step of a blank, which is the same stack with a layer of HfO₂, less this stack's.", "check_against_measurements": "This method missed its check: for six elements, differences between mean shifts were 0.32 V off, where 0.25 was allowed and predicting no change gives 0.44. That supports a large change's direction, and not its size. The other quantities are unchecked. No measured shift was compared for Na.", "limits": "There is no silicon channel, gate metal or fixed charge, and the layer was put at the interface by hand. The potentials have no explicit long-range electrostatics. PET-MAD's energies favour large dipoles more than r²SCAN's do, so it probably exaggerates differences between layers. The slab's free faces can set its gap. The melt's height is fixed by an assumed volume for each oxide, which the added thickness mostly repeats.", "note": "This is one small glass. Its step scatters from glass to glass by 0.6 to 1.2 V, depending on the layer, so only the mean of many is a prediction. A state's shares are as the DFT code divides it among the atoms, and another division would give other shares.", "zero_of_the_shifts": "The blank only adds HfO₂ to HfO₂, which should shift nothing, yet its vacuum step lies 0.26 ± 0.05 V from that of the stack with no layer, for an unknown cause. So the zero of these shifts is unsure by about that much, and those from the blank were mostly more negative than the measured ones.", "threshold_shift_of_all_cells_V": {"mean": -1.334, "standard_error": 0.088, "cells": 127, "mean_from_the_stack_with_no_layer": -1.066}, "r2SCAN": {"vacuum_step_hafnia_less_silica_eV": -0.93, "slab_gap_eV": 4.076, "highest_filled_state_shares": {"Si": 0.04, "O": 0.93, "Hf": 0.01, "Na": 0.02, "Ta": 0.0}, "lowest_empty_state_shares": {"Si": 0.0, "O": 0.4, "Hf": 0.59, "Na": 0.0, "Ta": 0.0}, "threshold_shift_V": -0.598, "largest_force_left_eV_per_angstrom": 0.048, "dopants": {"Na": {"effective_coordination_number": 4.11, "oxygen_bond_angstrom": 2.391, "share_of_its_oxygens_on_Si": 0.55, "share_of_its_oxygens_on_Hf": 0.41}, "Ta": {"effective_coordination_number": 4.22, "oxygen_bond_angstrom": 1.887, "share_of_its_oxygens_on_Si": 0.44, "share_of_its_oxygens_on_Hf": 0.33}}, "Si_O_Si_bridges": 45, "oxygens_on_one_Si": 7, "O_O_bonds": 0}, "structure_from_the_learned_potentials": {"cell_angstrom": [10.5, 10.5, 29.0], "elements": "Si O O O O O O O O O Si O Si O O Si Si Si O O O O Si O O O O O Si O O Si O O O Si Si O O O O O O O O Si O Si O O Si Si Si O Si Si Si Si O O Si O O Si O O O Si O O Si O O O Hf Hf Hf O O Hf Hf O O O O Hf O O O Hf O O Hf O O O Hf O O Hf Hf Hf O Hf O O O O Hf O Hf O O O Hf Hf O O O O Hf O Hf O Hf O O O O Hf O O O O O O O Hf O O O O Hf Hf Na Na O O O Na O O Ta O Na Ta Na Na O O", "tags": "1011111110001011000010010010010011111100010010001011111110001100110001112112111111112222111212121212212112212222211121222121221212221121112112221111111111111111", "positions_angstrom": [[5.358, 4.878, 12.228], [1.604, 3.578, 8.868], [8.778, 1.51, 10.202], [3.055, 3.392, 11.105], [6.848, 5.332, 11.804], [8.108, 9.56, 9.925], [7.629, 0.203, 12.208], [4.473, 5.622, 11.125], [5.623, 9.456, 10.887], [5.848, 6.997, 9.23], [1.526, 3.075, 7.334], [8.261, 9.441, 5.603], [8.698, 1.407, 11.849], [1.726, 1.472, 7.269], [9.253, 5.792, 12.33], [1.819, 6.896, 10.833], [8.939, 3.014, 6.249], [4.393, 4.19, 7.276], [9.164, 0.213, 7.726], [5.529, 4.785, 6.218], [4.526, 1.31, 10.588], [5.599, 0.946, 6.432], [9.341, 0.075, 6.109], [2.377, 1.297, 12.19], [7.541, 5.536, 7.788], [2.897, 3.779, 6.671], [5.134, 3.276, 12.324], [0.413, 10.182, 5.847], [8.28, 0.438, 9.047], [2.034, 7.009, 12.439], [4.138, 5.215, 8.509], [7.196, 8.347, 6.235], [1.266, 5.411, 10.58], [7.541, 7.98, 12.023], [0.862, 0.394, 10.162], [0.943, 1.36, 11.477], [1.574, 9.512, 9.711], [5.065, 5.412, 13.729], [1.435, 9.415, 8.087], [3.192, 10.084, 6.199], [8.231, 4.339, 5.546], [10.176, 0.848, 12.393], [5.116, 2.912, 7.972], [6.744, 0.899, 8.762], [8.343, 6.636, 9.989], [7.1, 5.345, 6.228], [7.702, 2.66, 7.273], [7.386, 6.855, 8.731], [3.056, 9.655, 10.41], [7.171, 6.848, 5.548], [1.672, 3.854, 10.443], [4.458, 6.268, 9.662], [3.911, 2.122, 11.891], [8.468, 2.81, 12.624], [4.507, 10.308, 10.032], [8.013, 6.442, 11.575], [7.221, 9.401, 11.286], [1.708, 10.411, 6.83], [7.702, 8.119, 7.765], [9.097, 1.572, 5.458], [4.278, 6.466, 14.731], [2.708, 5.973, 14.8], [4.488, 10.1, 8.428], [6.295, 1.896, 7.57], [0.902, 8.178, 10.369], [0.542, 2.91, 11.152], [5.653, 8.899, 6.253], [4.717, 10.113, 6.818], [10.487, 3.394, 6.76], [3.126, 7.17, 9.86], [1.409, 6.56, 13.94], [2.284, 0.317, 14.969], [4.674, 6.015, 23.542], [1.002, 6.014, 19.894], [5.122, 5.852, 18.163], [6.113, 9.518, 22.016], [9.002, 2.599, 16.849], [6.111, 7.793, 17.967], [1.056, 7.779, 17.84], [7.854, 0.822, 19.415], [2.228, 7.762, 19.473], [4.346, 2.383, 15.979], [6.405, 2.539, 19.826], [6.461, 4.394, 17.924], [2.232, 6.017, 23.491], [0.862, 2.518, 22.01], [9.924, 9.517, 23.542], [4.998, 0.768, 21.724], [4.036, 3.939, 18.372], [5.488, 2.521, 17.763], [8.875, 9.53, 19.629], [10.247, 7.768, 21.728], [5.205, 9.704, 18.148], [4.999, 7.766, 21.729], [3.504, 9.212, 19.076], [10.248, 4.268, 21.726], [10.258, 9.505, 18.144], [2.232, 2.518, 23.484], [6.536, 0.678, 17.952], [8.778, 4.266, 23.119], [6.115, 2.517, 22.02], [7.806, 4.289, 19.409], [9.924, 6.017, 23.542], [7.647, 7.787, 19.395], [4.737, 9.946, 16.192], [4.998, 4.266, 21.728], [2.274, 0.765, 21.528], [6.342, 6.046, 19.889], [0.863, 6.018, 22.016], [2.232, 9.521, 23.489], [3.526, 4.265, 23.116], [7.483, 2.52, 23.498], [7.526, 4.263, 21.535], [9.916, 3.004, 15.112], [2.308, 4.341, 19.278], [10.248, 6.072, 18.165], [7.526, 0.773, 21.535], [1.544, 2.505, 19.759], [7.525, 7.767, 21.534], [4.673, 9.516, 23.54], [3.526, 0.766, 23.114], [8.866, 2.56, 19.114], [6.112, 6.016, 22.018], [8.869, 6.061, 19.671], [3.527, 7.766, 23.117], [7.483, 9.521, 23.489], [6.354, 9.504, 19.91], [2.276, 4.269, 21.53], [1.019, 9.504, 19.91], [8.777, 7.767, 23.118], [9.926, 2.516, 23.539], [10.247, 0.767, 21.724], [4.513, 1.137, 13.268], [1.236, 4.723, 17.688], [4.673, 2.515, 23.542], [4.117, 1.112, 18.534], [1.321, 0.217, 17.696], [2.335, 0.67, 19.281], [7.483, 6.018, 23.491], [7.157, 2.526, 16.399], [8.014, 4.967, 14.65], [2.275, 7.767, 21.534], [0.863, 9.517, 22.014], [8.778, 0.767, 23.118], [7.366, 6.79, 15.859], [0.326, 9.953, 14.106], [0.552, 5.153, 13.964], [3.488, 6.246, 19.24], [8.992, 7.762, 17.722], [1.749, 3.945, 15.597], [0.763, 7.828, 14.615], [4.891, 6.102, 16.206], [4.004, 0.772, 15.062], [4.342, 7.977, 14.33], [6.168, 3.38, 14.556], [9.323, 4.276, 13.68], [3.638, 8.983, 12.576], [2.45, 8.625, 15.93], [9.042, 4.563, 17.58], [9.17, 0.597, 17.508]]}, "structure_after_r2SCAN": {"cell_angstrom": [10.5, 10.5, 29.0], "elements": "Si O O O O O O O O O Si O Si O O Si Si Si O O O O Si O O O O O Si O O Si O O O Si Si O O O O O O O O Si O Si O O Si Si Si O Si Si Si Si O O Si O O Si O O O Si O O Si O O O Hf Hf Hf O O Hf Hf O O O O Hf O O O Hf O O Hf O O O Hf O O Hf Hf Hf O Hf O O O O Hf O Hf O O O Hf Hf O O O O Hf O Hf O Hf O O O O Hf O O O O O O O Hf O O O O Hf Hf Na Na O O O Na O O Ta O Na Ta Na Na O O", "tags": "1011111110001011000010010010010011111100010010001011111110001100110001112112111111112222111212121212212112212222211121222121221212221121112112221111111111111111", "positions_angstrom": [[5.408, 4.92, 12.168], [1.604, 3.578, 8.868], [8.787, 1.523, 10.186], [3.06, 3.468, 11.089], [6.897, 5.363, 11.734], [8.112, 9.567, 9.926], [7.65, 0.233, 12.206], [4.483, 5.71, 11.13], [5.626, 9.505, 10.892], [5.848, 6.997, 9.23], [1.526, 3.075, 7.334], [8.261, 9.441, 5.603], [8.717, 1.436, 11.834], [1.726, 1.472, 7.269], [9.318, 5.857, 12.265], [1.83, 6.947, 10.786], [8.939, 3.014, 6.249], [4.393, 4.19, 7.276], [9.164, 0.213, 7.726], [5.529, 4.785, 6.218], [4.514, 1.364, 10.504], [5.599, 0.946, 6.432], [9.341, 0.075, 6.109], [2.398, 1.357, 12.137], [7.541, 5.536, 7.788], [2.897, 3.779, 6.671], [5.185, 3.322, 12.207], [0.413, 10.182, 5.847], [8.28, 0.438, 9.047], [2.122, 7.063, 12.374], [4.138, 5.215, 8.509], [7.196, 8.347, 6.235], [1.266, 5.465, 10.536], [7.547, 8.007, 12.009], [0.879, 0.456, 10.123], [0.958, 1.415, 11.446], [1.576, 9.555, 9.707], [5.152, 5.417, 13.686], [1.435, 9.415, 8.087], [3.192, 10.084, 6.199], [8.231, 4.339, 5.546], [10.202, 0.881, 12.362], [5.116, 2.912, 7.972], [6.744, 0.899, 8.762], [8.379, 6.679, 9.96], [7.1, 5.345, 6.228], [7.702, 2.66, 7.273], [7.386, 6.855, 8.731], [3.058, 9.685, 10.409], [7.171, 6.848, 5.548], [1.671, 3.908, 10.429], [4.448, 6.292, 9.64], [3.935, 2.179, 11.821], [8.496, 2.843, 12.606], [4.507, 10.341, 10.021], [8.052, 6.487, 11.542], [7.227, 9.435, 11.287], [1.708, 10.411, 6.83], [7.702, 8.119, 7.765], [9.097, 1.572, 5.458], [4.388, 6.522, 14.649], [2.81, 6.06, 14.727], [4.488, 10.1, 8.428], [6.295, 1.896, 7.57], [0.898, 8.228, 10.368], [0.544, 2.974, 11.161], [5.653, 8.899, 6.253], [4.717, 10.113, 6.818], [10.487, 3.394, 6.76], [3.118, 7.201, 9.786], [1.506, 6.648, 13.879], [2.372, 0.485, 14.93], [4.821, 6.18, 23.414], [1.129, 6.176, 19.761], [5.255, 5.994, 18.073], [6.26, 9.684, 21.888], [9.154, 2.739, 16.757], [6.247, 7.94, 17.847], [1.202, 7.941, 17.711], [7.976, 0.965, 19.285], [2.364, 7.923, 19.351], [4.495, 2.506, 15.85], [6.54, 2.694, 19.692], [6.605, 4.557, 17.807], [2.379, 6.182, 23.363], [1.009, 2.683, 21.883], [10.072, 9.682, 23.414], [5.145, 0.933, 21.597], [4.175, 4.093, 18.26], [5.628, 2.677, 17.643], [9.009, 9.679, 19.515], [10.394, 7.933, 21.6], [5.333, 9.848, 18.026], [5.146, 7.932, 21.601], [3.633, 9.373, 18.959], [10.395, 4.433, 21.598], [10.39, 9.656, 18.035], [2.379, 2.683, 23.356], [6.657, 0.82, 17.821], [8.925, 4.431, 22.992], [6.262, 2.682, 21.893], [7.95, 4.447, 19.283], [10.072, 6.182, 23.414], [7.783, 7.943, 19.266], [4.83, 10.036, 16.073], [5.145, 4.431, 21.6], [2.421, 0.93, 21.401], [6.485, 6.206, 19.771], [1.01, 6.183, 21.888], [2.379, 9.686, 23.361], [3.673, 4.43, 22.989], [7.63, 2.685, 23.37], [7.673, 4.428, 21.407], [10.078, 3.089, 15.01], [2.443, 4.506, 19.148], [10.387, 6.231, 18.035], [7.673, 0.938, 21.408], [1.688, 2.67, 19.633], [7.672, 7.932, 21.406], [4.82, 9.682, 23.412], [3.673, 0.931, 22.986], [9.001, 2.707, 19.016], [6.259, 6.181, 21.89], [9.009, 6.225, 19.539], [3.674, 7.931, 22.99], [7.63, 9.686, 23.361], [6.489, 9.668, 19.78], [2.423, 4.434, 21.402], [1.149, 9.662, 19.785], [8.924, 7.932, 22.99], [10.073, 2.681, 23.412], [10.394, 0.932, 21.596], [4.558, 1.202, 13.167], [1.382, 4.882, 17.556], [4.82, 2.68, 23.415], [4.247, 1.264, 18.398], [1.442, 0.389, 17.587], [2.472, 0.831, 19.157], [7.63, 6.183, 23.363], [7.316, 2.674, 16.309], [8.13, 5.028, 14.58], [2.422, 7.932, 21.406], [1.01, 9.682, 21.886], [8.926, 0.932, 22.991], [7.436, 6.894, 15.76], [0.455, 10.089, 14.109], [0.641, 5.255, 13.888], [3.615, 6.404, 19.126], [9.123, 7.92, 17.594], [1.9, 4.007, 15.491], [0.885, 7.939, 14.54], [5.007, 6.217, 16.123], [4.103, 0.886, 14.978], [4.486, 8.023, 14.217], [6.349, 3.388, 14.408], [9.425, 4.34, 13.6], [3.733, 8.962, 12.486], [2.615, 8.718, 15.832], [9.192, 4.698, 17.48], [9.287, 0.745, 17.415]]}, "run_times": ["melt and quench of 2 cells with the learned potential PET-MAD, 64 runs (160 atoms): 1,994 to 6,026 s each on 4 vCPUs (AMD EPYC, Intel Xeon).", "r²SCAN relaxation, 127 runs (160 atoms): 106 to 1,113 s each on 16 vCPUs (AMD EPYC, Intel Xeon).", "HSE06 single point, 4 runs (160 atoms): 590 to 739 s each on 16 vCPUs (AMD EPYC, Intel Xeon)."]}